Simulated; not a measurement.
{"series": "Guests in place of Co at the coincidence interface of Si-terminated CoSi2(111) with Ta-terminated WC-type TaN(0001)", "what_changes": "the guest", "about": "These values are gathered from the members' own records, and the series may have further members that aren't given here. A pair of members is compared in the methods that have both. The methods disagree on it if two put it in opposite orders, each by more than any stated margin, and it's otherwise too close to tell if one is within that margin. Signs are counted likewise. A percentage is null where the mean size is within the margin. Agreement between methods doesn't show that they're right.", "quantities": [{"quantity": "segregation energy, in eV: the guest's lowest form at the interface less its lowest in the bulk, so negative where it's bound", "methods_and_checks": [{"for": ["Mg in place of Co", "Al in place of Co", "Si in place of Co", "P in place of Co", "Cu in place of Co", "Zn in place of Co", "Mo in place of Co", "Ru in place of Co", "Ag in place of Co", "W in place of Co"], "about": "r²SCAN relaxations, from a learned potential's search, with the other methods as single points on those structures, scaled to their own lattices. They're at 0 K, with one guest in a small periodic cell. A guest is kept to its named sort of site, in the bulk too, though it may prefer another. In our tests on 6 cases at interfaces, twice the area moved the lowest segregation energy by 0.04 eV on average (8% of the mean size, and at most 0.11 eV), and the change in the work of separation by 0.07 eV on average (8% of the mean size, and at most 0.18 eV). Harder searches on other potentials found a form over 0.05 eV lower, in the bulk or at the interface, in none of 20 random cases, and on the faces in 4 of 20. None of those tests had a compound wire or SiO2. Too few measurements could be compared to pass or fail our segregation energies at interfaces. Against the only one, a loosely measured enthalpy at Al's interface with Al₂O₃, r²SCAN bound the guest too weakly, by 57% of the measured size."}, {"for": ["S in place of Co", "Cl in place of Co", "Ti in place of Co", "Zr in place of Co", "Ta in place of Co"], "about": "r²SCAN relaxations, from a learned potential's search, with the other methods as single points on those structures, scaled to their own lattices. They're at 0 K, with one guest in a small periodic cell. A guest is kept to its named sort of site, in the bulk too, though it may prefer another. In our tests on 6 cases at interfaces, twice the area moved the lowest segregation energy by 0.04 eV on average (8% of the mean size, and at most 0.11 eV), and the change in the work of separation by 0.07 eV on average (8% of the mean size, and at most 0.18 eV). Harder searches on other potentials found a form over 0.05 eV lower, in the bulk or at the interface, in none of 20 random cases, and on the faces in 4 of 20. None of those tests had a compound wire or SiO2. The perfect crystal's energy, from which a segregation energy counts, is corrected to a cell of 324 sites, by r²SCAN's change there, in every method. Too few measurements could be compared to pass or fail our segregation energies at interfaces. Against the only one, a loosely measured enthalpy at Al's interface with Al₂O₃, r²SCAN bound the guest too weakly, by 57% of the measured size."}, {"for": ["Mn in place of Co"], "about": "r²SCAN relaxations, from a learned potential's search, with the other methods as single points on those structures, scaled to their own lattices. They're at 0 K, with one guest in a small periodic cell. A guest is kept to its named sort of site, in the bulk too, though it may prefer another. In our tests on 6 cases at interfaces, twice the area moved the lowest segregation energy by 0.04 eV on average (8% of the mean size, and at most 0.11 eV), and the change in the work of separation by 0.07 eV on average (8% of the mean size, and at most 0.18 eV). Harder searches on other potentials found a form over 0.05 eV lower, in the bulk or at the interface, in none of 20 random cases, and on the faces in 4 of 20. None of those tests had a compound wire or SiO2. Too few measurements could be compared to pass or fail our segregation energies at interfaces. Against the only one, a loosely measured enthalpy at Al's interface with Al₂O₃, r²SCAN bound the guest too weakly, by 57% of the measured size."}], "members": [{"member": "Mg in place of Co", "r²SCAN": -1.47, "PBEsol": -1.53, "RPBE": -1.61}, {"member": "Al in place of Co", "r²SCAN": -1.02, "PBEsol": -1.13, "RPBE": -1.06}, {"member": "Si in place of Co", "r²SCAN": -0.36, "PBEsol": -0.54, "RPBE": -0.45}, {"member": "P in place of Co", "r²SCAN": -0.04, "PBEsol": -0.23, "RPBE": -0.16}, {"member": "S in place of Co", "r²SCAN": 0.02, "PBEsol": -0.19, "RPBE": -0.14}, {"member": "Cl in place of Co", "r²SCAN": -0.26, "PBEsol": -0.44, "RPBE": -0.41}, {"member": "Ti in place of Co", "r²SCAN": -0.71, "PBEsol": -0.62, "RPBE": -0.78}, {"member": "Mn in place of Co", "r²SCAN": -0.82}, {"member": "Cu in place of Co", "r²SCAN": 0.09, "PBEsol": 0.03, "RPBE": -0.01}, {"member": "Zn in place of Co", "r²SCAN": -0.33, "PBEsol": -0.41, "RPBE": -0.47}, {"member": "Zr in place of Co", "r²SCAN": -2.24, "PBEsol": -2.16, "RPBE": -2.13}, {"member": "Mo in place of Co", "r²SCAN": -1.5, "PBEsol": -1.45, "RPBE": -1.52}, {"member": "Ru in place of Co", "r²SCAN": -1.07, "PBEsol": -1.02, "RPBE": -0.95}, {"member": "Ag in place of Co", "r²SCAN": -0.59, "PBEsol": -0.67, "RPBE": -0.67}, {"member": "Ta in place of Co", "r²SCAN": -1.54, "PBEsol": -1.53, "RPBE": -1.55}, {"member": "W in place of Co", "r²SCAN": -1.73, "PBEsol": -1.72, "RPBE": -1.78}], "agreement": {"margin": 0.05, "all methods": {"on_each_member's_sign": {"agree": 12, "disagree": 0, "too_close_to_tell": 3}, "on_each_pair's_order": {"agree": 96, "disagree": 1, "too_close_to_tell": 8}}, "PBEsol against r²SCAN": {"on_each_member's_sign": {"agree": 12, "disagree": 0, "too_close_to_tell": 3}, "on_each_pair's_order": {"agree": 97, "disagree": 0, "too_close_to_tell": 8}, "mean_difference": -0.0573, "mean_absolute_difference_as_percent_of_the_mean_size": 11.1, "mean_absolute_difference_in_changes_between_members_as_percent_of_their_mean_size": 14.3}, "RPBE against r²SCAN": {"on_each_member's_sign": {"agree": 12, "disagree": 0, "too_close_to_tell": 3}, "on_each_pair's_order": {"agree": 98, "disagree": 1, "too_close_to_tell": 6}, "mean_difference": -0.0627, "mean_absolute_difference_as_percent_of_the_mean_size": 10.8, "mean_absolute_difference_in_changes_between_members_as_percent_of_their_mean_size": 11.2}}}, {"quantity": "change in the ideal work of separation, in eV for each guest, when the interface is parted into two free faces, with the guest on the face of the wire", "methods_and_checks": [{"for": ["Mg in place of Co", "Al in place of Co", "Si in place of Co", "P in place of Co", "S in place of Co", "Cl in place of Co", "Ti in place of Co", "Cu in place of Co", "Zr in place of Co", "Mo in place of Co", "Ru in place of Co", "Ag in place of Co", "Ta in place of Co", "W in place of Co"], "about": "r²SCAN relaxations, from a learned potential's search, with the other methods as single points on those structures, scaled to their own lattices. They're at 0 K, with one guest in a small periodic cell. A guest is kept to its named sort of site, in the bulk too, though it may prefer another. In our tests on 6 cases at interfaces, twice the area moved the lowest segregation energy by 0.04 eV on average (8% of the mean size, and at most 0.11 eV), and the change in the work of separation by 0.07 eV on average (8% of the mean size, and at most 0.18 eV). Harder searches on other potentials found a form over 0.05 eV lower, in the bulk or at the interface, in none of 20 random cases, and on the faces in 4 of 20. None of those tests had a compound wire or SiO2. This sort missed its lab check, of the sign of a guest's effect on adhesion. With the guest in the lowest form that counted on either face, r²SCAN (in some cases r²SCAN+rVV10) had the right sign in 12 of 13 cases where it lowers a measured adhesion, and in 6 of 11 where it raises one (3 of 11 before we found values on oxides' faces unsound, and stopped counting them). With the guest kept on the wire's face those were 9 of 13 and 9 of 11. Most of the measurements are loose, and a bare face can be far more reactive than a real one."}, {"for": ["Mn in place of Co"], "about": "r²SCAN relaxations, from a learned potential's search, with the other methods as single points on those structures, scaled to their own lattices. They're at 0 K, with one guest in a small periodic cell. A guest is kept to its named sort of site, in the bulk too, though it may prefer another. In our tests on 6 cases at interfaces, twice the area moved the lowest segregation energy by 0.04 eV on average (8% of the mean size, and at most 0.11 eV), and the change in the work of separation by 0.07 eV on average (8% of the mean size, and at most 0.18 eV). Harder searches on other potentials found a form over 0.05 eV lower, in the bulk or at the interface, in none of 20 random cases, and on the faces in 4 of 20. None of those tests had a compound wire or SiO2. This sort missed its lab check, of the sign of a guest's effect on adhesion. With the guest in the lowest form that counted on either face, r²SCAN (in some cases r²SCAN+rVV10) had the right sign in 12 of 13 cases where it lowers a measured adhesion, and in 6 of 11 where it raises one (3 of 11 before we found values on oxides' faces unsound, and stopped counting them). With the guest kept on the wire's face those were 9 of 13 and 9 of 11. Most of the measurements are loose, and a bare face can be far more reactive than a real one."}], "members": [{"member": "Mg in place of Co", "note": "The clean CoSi2 parts more easily within itself, so this isn't where the joint would break, and its own atoms may also gain by staying on the other face.", "r²SCAN": -1.45, "PBEsol": -1.25, "RPBE": -0.95}, {"member": "Al in place of Co", "note": "The clean CoSi2 parts more easily within itself, so this isn't where the joint would break, and its own atoms may also gain by staying on the other face.", "r²SCAN": -0.74, "PBEsol": -0.59, "RPBE": -0.46}, {"member": "Si in place of Co", "note": "The clean CoSi2 parts more easily within itself, so this isn't where the joint would break, and its own atoms may also gain by staying on the other face.", "r²SCAN": -1.06, "PBEsol": -0.82, "RPBE": -0.78}, {"member": "P in place of Co", "note": "The clean CoSi2 parts more easily within itself, so this isn't where the joint would break, and its own atoms may also gain by staying on the other face.", "r²SCAN": -1.45, "PBEsol": -1.17, "RPBE": -1.16}, {"member": "S in place of Co", "note": "The clean CoSi2 parts more easily within itself, so this isn't where the joint would break, and its own atoms may also gain by staying on the other face.", "r²SCAN": -2.24, "PBEsol": -1.82, "RPBE": -1.95}, {"member": "Cl in place of Co", "note": "The clean CoSi2 parts more easily within itself, so this isn't where the joint would break, and its own atoms may also gain by staying on the other face.", "r²SCAN": -3.64, "PBEsol": -3.01, "RPBE": -3.25}, {"member": "Ti in place of Co", "note": "The clean CoSi2 parts more easily within itself, so this isn't where the joint would break, and its own atoms may also gain by staying on the other face.", "r²SCAN": 0.36, "RPBE": 0.58}, {"member": "Mn in place of Co", "r²SCAN": 0.29}, {"member": "Cu in place of Co", "note": "The clean CoSi2 parts more easily within itself, so this isn't where the joint would break, and its own atoms may also gain by staying on the other face.", "r²SCAN": -0.66, "PBEsol": -0.59, "RPBE": -0.54}, {"member": "Zr in place of Co", "note": "The clean CoSi2 parts more easily within itself, so this isn't where the joint would break, and its own atoms may also gain by staying on the other face.", "r²SCAN": -0.24, "PBEsol": 0.05, "RPBE": 0.19}, {"member": "Mo in place of Co", "note": "The clean CoSi2 parts more easily within itself, so this isn't where the joint would break, and its own atoms may also gain by staying on the other face.", "r²SCAN": 0.73, "PBEsol": 0.93, "RPBE": 0.97}, {"member": "Ru in place of Co", "note": "The clean CoSi2 parts more easily within itself, so this isn't where the joint would break, and its own atoms may also gain by staying on the other face.", "r²SCAN": 0.53, "PBEsol": 0.56, "RPBE": 0.54}, {"member": "Ag in place of Co", "note": "The clean CoSi2 parts more easily within itself, so this isn't where the joint would break, and its own atoms may also gain by staying on the other face.", "r²SCAN": -1.03, "PBEsol": -0.73, "RPBE": -1.04}, {"member": "Ta in place of Co", "note": "The clean CoSi2 parts more easily within itself, so this isn't where the joint would break, and its own atoms may also gain by staying on the other face.", "r²SCAN": 0.66, "PBEsol": 0.85, "RPBE": 0.9}, {"member": "W in place of Co", "note": "The clean CoSi2 parts more easily within itself, so this isn't where the joint would break, and its own atoms may also gain by staying on the other face.", "r²SCAN": 0.92, "PBEsol": 1.12, "RPBE": 1.15}]}, {"quantity": "change in the ideal work of separation, in eV for each guest, when the interface is parted into two free faces, with the guest on the face of the other material", "methods_and_checks": [{"for": ["Mg in place of Co", "Al in place of Co", "Si in place of Co", "P in place of Co", "S in place of Co", "Cl in place of Co", "Ti in place of Co", "Cu in place of Co", "Zr in place of Co", "Mo in place of Co", "Ru in place of Co", "Ag in place of Co", "Ta in place of Co", "W in place of Co"], "about": "r²SCAN relaxations, from a learned potential's search, with the other methods as single points on those structures, scaled to their own lattices. They're at 0 K, with one guest in a small periodic cell. A guest is kept to its named sort of site, in the bulk too, though it may prefer another. In our tests on 6 cases at interfaces, twice the area moved the lowest segregation energy by 0.04 eV on average (8% of the mean size, and at most 0.11 eV), and the change in the work of separation by 0.07 eV on average (8% of the mean size, and at most 0.18 eV). Harder searches on other potentials found a form over 0.05 eV lower, in the bulk or at the interface, in none of 20 random cases, and on the faces in 4 of 20. None of those tests had a compound wire or SiO2. This sort missed its lab check, of the sign of a guest's effect on adhesion. With the guest in the lowest form that counted on either face, r²SCAN (in some cases r²SCAN+rVV10) had the right sign in 12 of 13 cases where it lowers a measured adhesion, and in 6 of 11 where it raises one (3 of 11 before we found values on oxides' faces unsound, and stopped counting them). With the guest kept on the wire's face those were 9 of 13 and 9 of 11. Most of the measurements are loose, and a bare face can be far more reactive than a real one."}, {"for": ["Mn in place of Co"], "about": "r²SCAN relaxations, from a learned potential's search, with the other methods as single points on those structures, scaled to their own lattices. They're at 0 K, with one guest in a small periodic cell. A guest is kept to its named sort of site, in the bulk too, though it may prefer another. In our tests on 6 cases at interfaces, twice the area moved the lowest segregation energy by 0.04 eV on average (8% of the mean size, and at most 0.11 eV), and the change in the work of separation by 0.07 eV on average (8% of the mean size, and at most 0.18 eV). Harder searches on other potentials found a form over 0.05 eV lower, in the bulk or at the interface, in none of 20 random cases, and on the faces in 4 of 20. None of those tests had a compound wire or SiO2. This sort missed its lab check, of the sign of a guest's effect on adhesion. With the guest in the lowest form that counted on either face, r²SCAN (in some cases r²SCAN+rVV10) had the right sign in 12 of 13 cases where it lowers a measured adhesion, and in 6 of 11 where it raises one (3 of 11 before we found values on oxides' faces unsound, and stopped counting them). With the guest kept on the wire's face those were 9 of 13 and 9 of 11. Most of the measurements are loose, and a bare face can be far more reactive than a real one."}], "members": [{"member": "Mg in place of Co", "note": "The clean CoSi2 parts more easily within itself, so this isn't where the joint would break, and its own atoms may also gain by staying on the other face.", "r²SCAN": -1.25, "PBEsol": -1.01, "RPBE": -0.85}, {"member": "Al in place of Co", "note": "The clean CoSi2 parts more easily within itself, so this isn't where the joint would break, and its own atoms may also gain by staying on the other face.", "r²SCAN": -0.06, "PBEsol": 0.31, "RPBE": 0.2}, {"member": "Si in place of Co", "note": "The clean CoSi2 parts more easily within itself, so this isn't where the joint would break, and its own atoms may also gain by staying on the other face.", "r²SCAN": -0.58, "PBEsol": -0.16, "RPBE": -0.4}, {"member": "P in place of Co", "note": "The clean CoSi2 parts more easily within itself, so this isn't where the joint would break, and its own atoms may also gain by staying on the other face.", "r²SCAN": -2.38, "PBEsol": -1.82, "RPBE": -2.11}, {"member": "S in place of Co", "note": "The clean CoSi2 parts more easily within itself, so this isn't where the joint would break, and its own atoms may also gain by staying on the other face.", "r²SCAN": -4.27, "PBEsol": -3.62, "RPBE": -3.84}, {"member": "Cl in place of Co", "note": "The clean CoSi2 parts more easily within itself, so this isn't where the joint would break, and its own atoms may also gain by staying on the other face.", "r²SCAN": -5.1, "PBEsol": -4.45, "RPBE": -4.49}, {"member": "Ti in place of Co", "note": "The clean CoSi2 parts more easily within itself, so this isn't where the joint would break, and its own atoms may also gain by staying on the other face.", "r²SCAN": 0.96, "PBEsol": 1.59, "RPBE": 1.35}, {"member": "Mn in place of Co", "r²SCAN": 0.89}, {"member": "Cu in place of Co", "note": "The clean CoSi2 parts more easily within itself, so this isn't where the joint would break, and its own atoms may also gain by staying on the other face.", "r²SCAN": 0.37, "PBEsol": 0.53, "RPBE": 0.13}, {"member": "Zr in place of Co", "note": "The clean CoSi2 parts more easily within itself, so this isn't where the joint would break, and its own atoms may also gain by staying on the other face.", "r²SCAN": 0.71, "PBEsol": 1.39, "RPBE": 1.22}, {"member": "Mo in place of Co", "note": "The clean CoSi2 parts more easily within itself, so this isn't where the joint would break, and its own atoms may also gain by staying on the other face.", "r²SCAN": 1.92, "PBEsol": 2.46, "RPBE": 2.07}, {"member": "Ru in place of Co", "note": "The clean CoSi2 parts more easily within itself, so this isn't where the joint would break, and its own atoms may also gain by staying on the other face.", "r²SCAN": 1.56, "PBEsol": 1.9, "RPBE": 1.4}, {"member": "Ag in place of Co", "note": "The clean CoSi2 parts more easily within itself, so this isn't where the joint would break, and its own atoms may also gain by staying on the other face.", "r²SCAN": -1.05, "PBEsol": -0.64, "RPBE": -1.12}, {"member": "Ta in place of Co", "note": "The clean CoSi2 parts more easily within itself, so this isn't where the joint would break, and its own atoms may also gain by staying on the other face.", "r²SCAN": 2.04, "PBEsol": 2.63, "RPBE": 2.28}, {"member": "W in place of Co", "note": "The clean CoSi2 parts more easily within itself, so this isn't where the joint would break, and its own atoms may also gain by staying on the other face.", "r²SCAN": 2.42, "PBEsol": 2.9, "RPBE": 2.51}], "agreement": {"margin": 0.05, "all methods": {"on_each_member's_sign": {"agree": 13, "disagree": 1}, "on_each_pair's_order": {"agree": 88, "disagree": 2, "too_close_to_tell": 1}}, "PBEsol against r²SCAN": {"on_each_member's_sign": {"agree": 13, "disagree": 1}, "on_each_pair's_order": {"agree": 91, "disagree": 0}, "mean_difference": 0.48, "mean_absolute_difference_as_percent_of_the_mean_size": 27.2, "mean_absolute_difference_in_changes_between_members_as_percent_of_their_mean_size": 7.2}, "RPBE against r²SCAN": {"on_each_member's_sign": {"agree": 13, "disagree": 1}, "on_each_pair's_order": {"agree": 88, "disagree": 2, "too_close_to_tell": 1}, "mean_difference": 0.219, "mean_absolute_difference_as_percent_of_the_mean_size": 16.2, "mean_absolute_difference_in_changes_between_members_as_percent_of_their_mean_size": 11.1}}}]}